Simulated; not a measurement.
{"material": "amorphous In₅₉Ga₃₀Ge₁₁ oxide", "nominal_atomic_percent": {"Ga": 11.74, "Ge": 4.31, "In": 23.09, "O": 60.86}, "how_its_cells_were_made": "The learned potential PET-MAD-S 1.6 cooled 6 melts of about 100 atoms (starting temperature 3200 to 3700 K) at 73 to 210 K/ps, with its pressure corrected to DFT's, to 45% of their starting temperature, and then to 300 K in a few ps. VASP, in r²SCAN+rVV10 without spin, then relaxed each glass's atoms and volume at 0 K. Springs kept the hot anions from pairing. So fast a quench leaves more disorder than a real glass has, and the composition may really crystallise or unmix.", "cell": "Number 4 of 6. One cell's values scatter about the glass's.", "atoms_in_the_cell": {"Ga": 12, "Ge": 4, "In": 24, "O": 62}, "structure": {"method": "A learned potential's quench, last relaxed in r²SCAN+rVV10 by our DFT code.", "cubic_cell_side_angstrom": 10.862, "positions_angstrom": {"Ga": [[5.9, 3.4, 10.36], [9.12, 0.33, 3.28], [10.13, 7.25, 7.44], [5.07, 0.38, 4.12], [7.49, 0.16, 0.55], [4.13, 6.34, 6.03], [3.1, 3.78, 10.04], [2.11, 3.95, 2.19], [2.22, 9.37, 6.27], [0.33, 2.13, 8.86], [3.98, 8.31, 3.72], [0.52, 0.26, 0.77]], "Ge": [[1.39, 4.71, 7.13], [10.52, 5.91, 2.31], [5.48, 3.65, 7.17], [3.61, 6.64, 9.43]], "In": [[9.23, 2.84, 0.68], [6.52, 2.55, 2.74], [3.67, 1.35, 8.04], [8.79, 4.24, 8.34], [10.29, 10.39, 6.7], [7.69, 0.98, 8.61], [4.1, 0.61, 0.67], [5.95, 8.39, 0.75], [0.55, 5.59, 10.13], [9.27, 8.57, 10.57], [1.62, 0.31, 3.52], [7.72, 5.71, 0.4], [2.1, 8.35, 1.22], [10.66, 3.45, 4.32], [1.24, 6.93, 4.63], [2.98, 3.06, 4.86], [7.72, 5.46, 5.37], [5.36, 5.35, 2.79], [5.02, 9.65, 8.7], [1.62, 9.6, 9.12], [8.1, 2.08, 5.72], [6.57, 6.78, 8.39], [7.35, 9.17, 5.79], [8.3, 7.95, 3.01]], "O": [[0.42, 9.42, 0.04], [3.42, 10.23, 7.29], [6.72, 4.24, 3.94], [4.39, 2.57, 6.33], [9.41, 4.59, 10.47], [2.3, 7.72, 10.02], [2.03, 8.47, 3.32], [2.25, 10.84, 1.49], [3.78, 3.94, 3.01], [9.73, 1.53, 4.52], [10.28, 7.17, 9.28], [1.13, 5.15, 3.39], [9.11, 3.96, 5.62], [10.14, 6.91, 3.75], [1.14, 3.24, 6.04], [2.85, 5.01, 6.0], [4.28, 2.62, 0.16], [0.98, 10.32, 5.29], [6.5, 4.06, 1.21], [0.91, 8.67, 7.43], [6.57, 1.4, 4.53], [4.48, 6.58, 4.19], [0.42, 6.1, 6.44], [1.68, 4.02, 0.43], [7.11, 3.02, 7.33], [3.29, 10.71, 9.75], [6.59, 6.77, 1.92], [5.84, 10.38, 10.85], [5.66, 0.7, 8.26], [3.36, 0.96, 4.48], [8.63, 10.53, 10.0], [7.93, 9.33, 1.4], [10.85, 1.76, 10.77], [9.29, 8.58, 6.57], [9.8, 4.22, 2.35], [4.76, 3.46, 8.75], [6.4, 8.66, 7.51], [8.27, 0.21, 6.7], [5.3, 0.91, 2.33], [0.91, 6.52, 1.17], [8.43, 6.08, 7.38], [1.43, 2.51, 3.25], [2.19, 2.57, 8.85], [7.32, 2.08, 10.47], [9.38, 2.24, 8.35], [0.14, 4.2, 8.38], [8.23, 1.36, 1.93], [4.06, 5.38, 10.57], [4.91, 7.89, 9.87], [2.26, 5.38, 8.72], [6.89, 4.86, 9.45], [5.77, 5.23, 6.43], [4.38, 6.77, 7.82], [0.57, 0.39, 8.22], [10.68, 10.81, 2.43], [5.23, 9.47, 4.5], [8.41, 9.77, 4.08], [4.15, 8.48, 1.84], [7.49, 7.52, 10.17], [7.3, 7.31, 4.71], [2.93, 7.84, 5.6], [9.24, 6.85, 1.37]]}}, "density": {"method": "The volume that VASP's r²SCAN+rVV10 gave after the learned potential's quench.", "known_error": "It was 4% from the measured density (root mean square) in 45 oxide glasses and dense films.", "g_per_cm3": 6.32}, "thermal_conductivity": {"method": "Calculated by the harmonic theory of Allen and Feldman, in r²SCAN+rVV10 without spin, by our plane-wave PAW DFT code. That relaxed the cell's atoms again at its volume, to 0.003 eV/Å, and found its force constants by perturbation theory, at 500 eV and Γ. They were interpolated to 4×4×4 wavevectors, with the long-ranged forces of the Born charges. A mode's diffusivity sums its couplings to the others by the heat flux, and we gave that sum's delta function a Gaussian's standard deviation of 0.99 meV, which is four spacings of the lower half of the modes. The modes have Bose–Einstein statistics, and the structure is frozen at every temperature. Anharmonicity, the long free paths of sound waves, any electrons' heat and a film's interfaces are left out.", "known_error": "It usually reads low, and it failed its check on films. For about 55 bulk oxide glasses at room temperature, it gave a median 0.8 of the measured value, and 0.65 to 1.1 for eight in ten. About a quarter of those were measured as diffusivities, which we multiplied by our own heat capacities. For 19 oxide and nitride films the median was 0.8 too, but that range was 0.5 to 1.6, and it predicted the changes between one laboratory's films no better than assuming none. In–Zn and In–Ga–Zn oxides read 0.45 to 0.75, and no oxide of Hf or Zr could be checked. Other temperatures are nearly unchecked, and the cold values can be much lower still, as Si₃N₄'s was at 100 K.", "at_300_k_w_per_m_k": 0.83, "along_x_y_and_z_at_300_k_w_per_m_k": [0.83, 0.836, 0.823], "by_temperature_w_per_m_k": {"100 K": 0.47, "150 K": 0.616, "200 K": 0.715, "250 K": 0.783, "300 K": 0.83, "400 K": 0.887, "500 K": 0.918, "600 K": 0.937}}, "dielectric_response": {"method": "Perturbation theory in r²SCAN+rVV10 by our DFT code, on a shifted 2×2×2 mesh, with the ions' part from the harmonic modes at Γ. One soft mode can dominate that part in a cell.", "known_error": "These weren't themselves checked against measurements. In 356 oxide cells both constants were a median 2% above those of a method in VASP, whose static constant erred by about 25% against measured oxides. That one was 1.6 to 1.8 times too high for five of nine films with much La or Zr, and only 0.4 to 0.6 of the four highest measured constants, those of Nb₂O₅, SrTa₂O₆, LaLuO₃ and a bismuth borate.", "electronic_dielectric_constant": 4.14, "static_dielectric_constant": 14.8, "mean_born_charges_e": {"Ga": 3.0, "Ge": 3.57, "In": 3.29, "O": -2.08}}, "notes_on_the_results": {"remarks": ["1 of the 6 melts showed Bragg peaks at first, and ended amorphous only when cooled again, faster."]}, "run_times": ["r²SCAN+rVV10 relaxation, perturbation theory with a field and Allen–Feldman sums in our DFT code (102 atoms): 640 s on 16 vCPUs (AMD EPYC)."]}